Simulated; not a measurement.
{"material": "amorphous Sb₂₇As₁₇Si₁₂Se₄₄", "nominal_atomic_percent": {"As": 17.0, "Sb": 27.0, "Se": 44.0, "Si": 12.0}, "how_its_cells_were_made": "A learned potential (a NEP) cooled 6 melts of about 100 atoms (starting temperature 1200 K) at 0.7 K/ps, under 0.3 GPa, and another, PET-MAD, annealed them. VASP, in r²SCAN+rVV10 without spin, then relaxed each glass's atoms and volume at 0 K. The melts were cooled under a load, which was chosen to bring six trial glasses near their measured densities. So fast a quench leaves more disorder than a real glass has, and the composition may really crystallise or unmix.", "cells": 6, "density": {"method": "The volume that VASP's r²SCAN+rVV10 gave after the learned potential's quench.", "known_error": "It was about 4% under the measured density in 32 chalcogenide glasses and films.", "g_per_cm3": 4.64}, "thermal_conductivity": {"method": "Calculated by the harmonic theory of Allen and Feldman, in r²SCAN+rVV10 without spin, by our plane-wave PAW DFT code. That relaxed each cell's atoms again at its volume, to 0.003 eV/Å, and found its force constants by perturbation theory, at 300 eV and Γ. They were interpolated to 4×4×4 wavevectors, with the long-ranged forces of the Born charges. Those forces are left out in cell 6, and the levels there are smeared by 0.05 eV. A mode's diffusivity sums its couplings to the others by the heat flux, and we gave that sum's delta function a Gaussian's standard deviation of 0.4 to 0.42 meV, which is four spacings of the lower half of the modes. The modes have Bose–Einstein statistics, and the structure is frozen at every temperature. Anharmonicity, the long free paths of sound waves, any electrons' heat and a film's interfaces are left out.", "known_error": "It usually reads low, and it failed its check on changes. For about 35 chalcogenide glasses and films at room temperature, it gave a median of about 0.75 of the measured value, and 0.6 to 1.15 for eight in ten. Most bulk selenides read about 0.7, as did Ge₂Sb₂Te₅, the best-measured film, while one laboratory's films and two Te-rich glasses mostly read high. It followed the changes among bulk Ge–Ga–Se glasses, but among like tellurides it did worse than assuming none. Other temperatures are unchecked, and many such glasses soften or crystallise below 600 K.", "numerical_tests": "In tests on about ten chalcogenide cells, another k-point moved the value at 300 K by up to 4%, and the recommended 500 eV by about 1% at most. Leaving out the Born charges' forces lowered it by 2 to 6%. VASP's force constants, with our own sum, gave 7% more in one cell. Twice the atoms moved GeSe₂'s by −1 ± 3%.", "at_300_k_w_per_m_k": 0.14, "its_standard_error_over_the_cells": 0.004, "by_cell_at_300_k_w_per_m_k": {"1": 0.141, "2": 0.129, "3": 0.156, "4": 0.138, "5": 0.14, "6": 0.138}, "thermal_diffusivity_at_300_k_mm2_per_s": 0.108, "by_temperature_w_per_m_k": {"100 K": 0.127, "150 K": 0.134, "200 K": 0.138, "250 K": 0.139, "300 K": 0.14, "400 K": 0.141, "500 K": 0.142, "600 K": 0.142}, "notes_on_the_results": {"cautions": ["Cell 6: Its response to a field was very uneven, or off by over 10% by the program's estimate, so it was run again without the field."]}}, "minimum_thermal_conductivity": {"method": "Cahill and Pohl's formula, for comparison, with the speeds of sound from Voigt's averages of VASP's r²SCAN+rVV10 elastic constants. For those a learned potential proposed how the ions follow a strain.", "known_error": "It reads high. For about 35 chalcogenides, the value at 300 K was a median 1.3 times the measured one, and 1.1 to 2.1 for eight in ten. Such cells' Young's moduli average about 14% under the measured ones, so the speeds are probably a little low.", "longitudinal_and_transverse_speeds_km_per_s": [2.32, 1.24], "at_300_k_w_per_m_k": 0.27, "at_high_temperature_w_per_m_k": 0.28}, "thermodynamics": {"method": "Our harmonic sums over the same r²SCAN+rVV10 modes of our DFT code, at constant volume.", "known_error": "They weren't checked against measurements. They leave out anharmonicity, expansion, the glass transition and the configurational entropy.", "heat_capacity_j_per_g_k": {"100 K": 0.203, "150 K": 0.24, "200 K": 0.26, "250 K": 0.272, "300 K": 0.279, "400 K": 0.287, "500 K": 0.291, "600 K": 0.293}, "vibrational_entropy_at_300_k_j_per_k_and_mole_of_atoms": 40.4, "zero_point_energy_mev_per_atom": 28.9}, "vibrations": {"method": "Our sums over the same harmonic r²SCAN+rVV10 modes and Allen–Feldman diffusivities of our DFT code, with the cells pooled. A participation ratio is 1 where all atoms share a mode's energy equally.", "known_error": "They weren't checked against measurements. In four cells of various glasses, VASP's wavenumbers agreed within about 5 cm⁻¹ (root mean square). So small a cell describes the lowest band poorly, and overstates a localised mode's participation ratio.", "columns": ["per cent of the modes", "their mean diffusivity in mm²/s", "per cent of the conductivity at 300 K", "their mean participation ratio at Γ", "per cent of the infrared intensity at Γ, by the Born charges of cells 1, 2, 3, 4 and 5"], "by_wavenumber_per_cm": {"0 to 50": [16.0, 0.306, 48.2, 0.44, 2.3], "50 to 100": [25.0, 0.145, 35.4, 0.41, 7.8], "100 to 150": [14.9, 0.054, 7.7, 0.25, 7.6], "150 to 200": [15.9, 0.032, 4.7, 0.14, 19.1], "200 to 250": [15.3, 0.019, 2.7, 0.12, 7.7], "250 to 300": [0.9, 0.001, 0.0, 0.03, 0.5], "300 to 350": [1.1, 0.003, 0.0, 0.03, 1.2], "350 to 400": [3.3, 0.016, 0.4, 0.04, 25.1], "400 to 450": [5.2, 0.019, 0.7, 0.04, 22.2], "450 to 500": [2.3, 0.012, 0.2, 0.04, 6.5], "500 to 550": [0.1, 0.0, 0.0, 0.03, 0.0]}}, "dielectric_response": {"method": "Perturbation theory in r²SCAN+rVV10 by our DFT code, on one shifted k-point, with the ions' part from the harmonic modes at Γ. One soft mode can dominate that part in a cell, so these are medians over cells 1, 2, 3, 4 and 5.", "known_error": "These weren't checked against measurements, and defect levels in a quenched cell's gap can inflate them. In 99 chalcogenide cells the electronic constant was a median 6% above that of a method in VASP, and the static one 9%. In cells 1, 3, 4 and 5, the program warned that the k-points may be too few for this response.", "electronic_dielectric_constant": 9.78, "static_dielectric_constant": 16.2, "mean_born_charges_e": {"As": -0.23, "Sb": 1.74, "Se": -1.67, "Si": 2.4}}, "run_times": ["r²SCAN+rVV10 relaxation, perturbation theory with a field and Allen–Feldman sums in our DFT code, 6 runs (100 atoms): 967 to 1,142 s each on 16 vCPUs (AMD EPYC).", "r²SCAN+rVV10 relaxation, perturbation theory and Allen–Feldman sums in our DFT code (100 atoms): 856 s on 16 vCPUs (AMD EPYC)."]}